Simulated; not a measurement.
{"formula": "ZnO", "space_group": "P6_3mc", "property": "core-level binding energy in X-ray photoemission", "of": {"line": "O 1s"}, "method": {"name": "HSE06 without the valence electrons' spin–orbit coupling, with a core electron taken out of one atom in a supercell of 72 atoms, and the valence electrons relaxed (ΔSCF)", "program": "dft", "known_error": "In our tests without moments, this calculation in HSE06 missed 25 measured lines of B to Ti by 0.45 eV on average, mostly on the low side."}, "notes": ["The hole leaves the supercell charged. The DFT code adds 0.49 eV for its periodic images, with the electrons' permittivity of 4.4 that it gives in r²SCAN.", "Counted from the valence band's top, an energy tells as much of that top as of the atom's charge, and a spectrum that is counted from the Fermi level would lie higher.", "The energies are the calculation's own, with no measured line to set their scale. In the supercell, the DFT code's search for a lower state of the electrons was off. Satellites, vibrations and surfaces are left out.", "The remaining notes are on the crystal's structure and ground state.", "The gap of an oxide of Zn, Cd, In or tetravalent Sn in r²SCAN is often half the real one."], "structure": {"cell": {"a": 3.235, "c": 5.212}, "sites": [["Zn", "2b", "1/3", "2/3", 0], ["O", "2b", "1/3", "2/3", 0.3795]], "relaxed_in": "r²SCAN", "starting_structure": "a measured one from the Crystallography Open Database"}, "values": {"binding_energy_from_the_valence_band_top_eV": 527.37, "counted_from": "the valence band's top"}, "ground_state": {"method": "r²SCAN", "program": "dft", "energy_above_hull_meV_per_atom": 0, "magnetic_order": "none"}, "notes_on_the_results": {"notes": ["The same calculation in plain r²SCAN gives 528.99 eV. Part of that difference is the core's own, and alike in all of the element's crystals."]}, "run_times": {"this_property": ["HSE06 single point (4 atoms, 324 k-points): 9 s on 16 vCPUs (AMD EPYC).", "r²SCAN DFPT permittivity and Born charges with their ground state (4 atoms, 486 k-points, 1,764-point k-mesh for the density and further k-points of its own for the field's response): 51 s on 4 vCPUs (AMD EPYC).", "pydefect, image-charge correction: 2 s on 4 vCPUs (AMD EPYC).", "HSE06 ΔSCF core-level binding energy from a ground state and a spin-polarised core-hole run (72 atoms, 18 k-points): 33 min on 32 vCPUs (Intel Xeon).", "r²SCAN single point (4 atoms, 324 k-points): 6 s on 4 vCPUs (AMD EPYC).", "r²SCAN ΔSCF core-level binding energy from a ground state and a spin-polarised core-hole run (72 atoms, 18 k-points): 90 s on 16 vCPUs (AMD EPYC).", "Together these used 18 vCPU-hours."]}}